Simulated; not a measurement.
{"formula": "Ag2CO3", "space_group": "P2_1/m", "property": "self-trapping of a carrier as a small polaron", "of": {"carrier": "hole"}, "method": {"name": "r²SCAN supercell at one k-point, searched from several distortions in PBEsol, with the carrier's self-interaction avoided by taking its energy from an orbital of the distorted, neutral cell and its forces from a run with a twentieth of it", "program": "VASP 6.6.1, with our DFT code for the permittivities", "known_error": "In 34 cases in oxides and halides, of which only three were free holes, it agreed with measurement on whether a carrier traps itself."}, "notes": ["A starting distortion around a single atom was calculated for Ag and O, and for no other element.", "The remaining notes are on the crystal's structure and ground state.", "r²SCAN puts Cu's and Ag's filled d levels too high, so such a compound's gap is typically 0.8 to 1.5 eV too narrow, and can close."], "values": {"trapping_energy_eV": 0.0}, "structure": {"cell": {"a": 3.182, "b": 9.643, "c": 4.901, "beta": 93.57}, "sites": [["Ag", "4f", 0.2359, 0.0716, 0.2007], ["C", "2e", 0.7958, 0.25, 0.715], ["O", "2e", 0.9721, 0.25, 0.9607], ["O", "4f", 0.2915, 0.6348, 0.4066]], "relaxed_in": "r²SCAN", "starting_structure": "a measured one from the Crystallography Open Database"}, "ground_state": {"method": "r²SCAN", "program": "our DFT code", "energy_above_hull_meV_per_atom": 0, "magnetic_order": "none"}, "notes_on_the_results": {"notes": ["The supercell has 72 atoms, and its images lie 9.8 Å apart. In that cell, at one mean-value k-point, away from Γ, VASP relaxed six starting distortions with PBEsol, in which none bound the hole, and then the likeliest of them with r²SCAN. In r²SCAN, at that k-point, the undistorted cell's highest filled orbital is 54% on Ag and 46% on O, counting only what lies within spheres about the atoms.", "No self-trapped hole was found. From the likeliest starting structure it spread too far to count as localised in both functionals, even when the forces that it exerts on the atoms were artificially increased. So the trapping energy is given as 0. A large polaron, wider than the cell, isn't ruled out."]}, "run_times": {"this_property": ["Our DFT code, r²SCAN single point (12 atoms, 56 k-points): 8 s on 4 vCPUs (Intel Xeon 6975P-C).", "Our DFT code, r²SCAN DFPT Γ-point phonons, permittivity and Born charges with their ground state (12 atoms, 96 k-points, further k-points of its own for the field's response): 5.8 min on 4 vCPUs (Intel Xeon Platinum 8375C).", "Our DFT code, r²SCAN DFPT Γ-point phonons with their ground state (12 atoms, 432 k-points): 5 s on one H100 GPU.", "pydefect, finite-size charge corrections: 8 s on 4 vCPUs (Intel Xeon)."]}}